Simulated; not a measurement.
{"formula": "Sc2O3", "space_group": "Pnma", "property": "electric field gradients and quadrupole couplings", "method": {"name": "r²SCAN", "program": "dft", "known_error": "In our tests on 74 crystals, 83 quadrupole couplings of various elements lay typically 10% from the measured ones, and within 25% four times in five, though small ones can be far off."}, "notes": ["The gradients are for atoms at rest. Vzz is the tensor's principal value of largest size. A coupling is the size of eQVzz/h, for the isotope's tabulated quadrupole moment Q (Stone, IAEA, INDC(NDS)-0833, 2021). A site's number counts its element's sites in the structure's order.", "The remaining notes are on the crystal's structure and ground state.", "The gap in r²SCAN is typically 20 to 30% too narrow, by our tests."], "caution": "Some of these results are doubtful; see the notes after them.", "structure": {"cell": {"a": 5.614, "b": 3.049, "c": 12.066}, "sites": [["Sc", "4c", 0.178, 0.25, 0.1985], ["Sc", "4c", 0.2605, 0.25, 0.951], ["O", "4c", 0.0259, 0.25, 0.3948], ["O", "4c", 0.1354, 0.25, 0.7797], ["O", "4c", 0.3648, 0.25, 0.5647]], "relaxed_in": "r²SCAN", "starting_structure": "a calculated one from the Materials Cloud three-dimensional crystals database, as copied in the data set Massive Atomic Diversity"}, "values": {"sites": {"Sc1": {"Vzz_1e21_V_per_m2": -3.35, "asymmetry": 0.54, "Vzz_axis": "along b", "isotope": "45Sc", "quadrupole_coupling_size_MHz": 17.8, "highest_NQR_line_MHz": 3.71}, "Sc2": {"Vzz_1e21_V_per_m2": 3.75, "asymmetry": 0.59, "Vzz_axis": "at 81° to its shortest bond (to O)", "isotope": "45Sc", "quadrupole_coupling_size_MHz": 20.0, "highest_NQR_line_MHz": 4.12}, "O1": {"Vzz_1e21_V_per_m2": -3.71, "asymmetry": 0.18, "isotope": "17O", "quadrupole_coupling_size_MHz": 2.3, "highest_NQR_line_MHz": 0.685}, "O2": {"Vzz_1e21_V_per_m2": 3.3, "asymmetry": 0.71, "isotope": "17O", "quadrupole_coupling_size_MHz": 2.04, "highest_NQR_line_MHz": 0.566}, "O3": {"Vzz_1e21_V_per_m2": 2.87, "asymmetry": 0.97, "isotope": "17O", "quadrupole_coupling_size_MHz": 1.78, "highest_NQR_line_MHz": 0.472}}}, "ground_state": {"method": "r²SCAN", "program": "dft", "energy_above_hull_meV_per_atom": 151, "magnetic_order": "none"}, "notes_on_the_results": {"notes": ["Where the asymmetry is near 1, Vzz's sign and axis say little.", "The remaining notes are on the crystal's structure and ground state.", "The crystal lies 151 meV per atom above another structure of this formula, a measured one (COD 4501808) in space group Ia-3."]}, "run_times": {"this_property": ["r²SCAN single point with electric field gradients (20 atoms, 180 k-points): 13 s on 4 vCPUs (AMD EPYC)."]}}